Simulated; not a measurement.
{"formula": "La4Bi2O9", "space_group": "P1", "property": "surface energy and band edges", "of": {"face": "(1 0 0)", "terminations": ["O, with La at 1.05 Å beneath it as cut", "Bi, with O at 0.97 Å beneath it as cut"]}, "method": {"name": "r²SCAN on a slab", "program": "dft"}, "notes": ["The cut isn't flat, but goes round some atoms.", "The cut breaks 5.8 La–O (2.31 to 2.50 Å) and 3.9 Bi–O (2.38 to 2.49 Å) bonds per nm², for the two new faces together.", "The slab's two sides differ, so its energy and stress are their means, and any pair of numbers is in the order of the terminations.", "The slab is bare and stoichiometric. A learned potential (PET-OMat) chose its cut.", "The values leave out spin–orbit coupling.", "The remaining notes are on the crystal's structure and ground state.", "With spin–orbit coupling a gap in r²SCAN is usually too narrow, so it needn't be nearer the real one than the gap without."], "caution": "Some of these results are doubtful; see the notes after them.", "structure": {"cell": {"a": 5.815, "b": 5.842, "c": 9.325, "alpha": 108.78, "beta": 93.94, "gamma": 92.45}, "sites": [["La", "1a", 0, 0, 0], ["La", "1a", 0.0092, 0.3597, 0.723], ["La", "1a", 0.0465, 0.6783, 0.3611], ["La", "1a", 0.5638, 0.4941, 0.0176], ["Bi", "1a", 0.4609, 0.8434, 0.7441], ["Bi", "1a", 0.6219, 0.0811, 0.3179], ["O", "1a", 0.1668, 0.598, 0.5796], ["O", "1a", 0.2702, 0.1703, 0.8591], ["O", "1a", 0.2928, 0.7077, 0.9003], ["O", "1a", 0.3832, 0.7468, 0.2599], ["O", "1a", 0.7608, 0.6578, 0.844], ["O", "1a", 0.7666, 0.1747, 0.8648], ["O", "1a", 0.8241, 0.8332, 0.1748], ["O", "1a", 0.837, 0.3302, 0.2028], ["O", "1a", 0.8519, 0.0498, 0.4926]], "relaxed_in": "r²SCAN", "starting_structure": "a calculated one from the Materials Project", "slab": {"atoms": 45, "thickness_A": 17.4, "surface_cell": {"a": 5.84, "b": 9.27, "gamma": 72.2}}}, "values": {"mean_surface_energy_J_per_m2": null, "ionisation_energy_eV": null, "electron_affinity_eV": null}, "ground_state": {"method": "r²SCAN", "program": "dft", "energy_above_hull_meV_per_atom": 96, "magnetic_order": "none"}, "notes_on_the_results": {"notes": ["As cut, the slab has an electric field inside, from a polar cut or from charge that passes between its sides, and it wasn't relaxed. Another termination of this face needn't have one. Such a field tilts a slab's levels, and makes its energy depend on its thickness. So its figures are unreliable, and none is given as a value.", "The remaining notes are on the crystal's structure and ground state.", "The crystal's relaxation moved far from the starting structure.", "Without spin–orbit coupling, a wide gap in r²SCAN of an oxide of Bi is typically within about 10% of the measured edge of absorption."], "on_the_method": {"known_error": "None applies, since it gives no value."}}, "run_times": {"this_property": ["The learned potential PET-OMat, first guess at the structure, which DFT may not use (15 atoms): 17 s on 4 vCPUs (Intel Xeon).", "The learned potential PET-OMat, screening and relaxations of candidate slabs, 5 runs (at most 128 atoms): from 1.8 min (1 face) to 8.7 min (16 faces) on 16 vCPUs, summing to 16 min.", "r²SCAN single point, 20 runs: from 17 s (30 atoms, 32 k-points) to 7.9 min (90 atoms, 35 k-points, cell with vacuum) on 16 vCPUs (Intel Xeon), summing to 51 min.", "r²SCAN single point, 6 runs: from 21 s (15 atoms, 48 k-points) to 72 s (30 atoms, 6 k-points, cell with vacuum) on 4 vCPUs (Intel Xeon), summing to 3.6 min.", "r²SCAN single point (180 atoms, 20 k-points, cell with vacuum): 8.0 min on 32 vCPUs (AMD EPYC).", "r²SCAN relaxation in a fixed cell, 2 runs (6 k-points, cell with vacuum): 33 s (30 atoms, 9 steps) and 51 s (45 atoms, 10 steps) on 16 vCPUs (Intel Xeon).", "r²SCAN single point with band energies (45 atoms, 12 k-points, bands at 22 k-points, cell with vacuum): 99 s on 16 vCPUs (Intel Xeon).", "r²SCAN single point with band energies, 2 runs (15 atoms, bands at 1 k-point): 15 s (24 k-points) and 26 s (36 k-points) on 4 vCPUs (Intel Xeon).", "HSE06 single point with band energies (15 atoms, 36 k-points, bands at 3 k-points): 42 s on 16 vCPUs (AMD EPYC).", "HSE06 single point (30 atoms, 6 k-points, cell with vacuum): 77 s on 16 vCPUs (Intel Xeon).", "Together these used 24 vCPU-hours.", "These runs were for 7 cuts of its faces together."]}}